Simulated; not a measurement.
{"formula": "CaFe2O2(PO4)2", "space_group": "Fddd", "property": "magnetic ground state among collinear orders", "method": {"name": "r²SCAN+U (U = 2.5 eV on Fe)", "program": "dft", "known_error": "On oxides and halides with a U in our tests, it told rightly whether a magnet has a net moment or is an antiferromagnet in 158 of 184, missed measured ordered moments by 0.3 μB on average, and gave an order to 10 of 11 that really have none. Its competing phases and elements may have used any of our builds. Put on one zero, their energies agreed within 0.13 meV per atom in nine of ten, but about one magnetic run in fifty ended in another state."}, "notes": ["The moments are spins alone, and a site's is that within a sphere whose radius is about 0.4 of its atom's shortest bond.", "A label such as O1 counts that element's sites, in the structure's order.", "The polarisation is averaged over about 0.1 eV."], "caution": "Some of these results are doubtful; see the notes after them.", "structure": {"origin_choice": 2, "cell": {"a": 7.266, "b": 11.534, "c": 15.581}, "sites": [["Ca", "8a", 0.125, 0.125, 0.125], ["Fe", "16d", 0.5, 0.5, 0.5], ["P", "16g", 0.125, 0.125, 0.3323], ["O", "16g", 0.125, 0.125, 0.5495], ["O", "32h", 0.0443, 0.3675, 0.5242], ["O", "32h", 0.109, 0.0178, 0.859]], "relaxed_in": "r²SCAN+U (U = 2.5 eV on Fe)", "starting_structure": "a calculated one from the Alexandria database"}, "values": {"magnetic_order": "ferromagnetic", "kind_of_order_is_decided_in_this_method": false, "net_moment_μB_per_formula_unit": 8.0, "magnetisation_T": 0.57, "site_moments_μB": {"Fe": 3.65, "O1": -0.24, "O2": 0.05, "O3": 0.04}, "spin_polarisation_at_fermi_level_percent": 100, "whole_band_gap_of_the_insulating_spin_eV": 2.17, "list_of_orders": [{"order": "parallel spins", "energy_meV_per_magnetic_atom": 0}, {"order": "spins opposed in 1/4 of the Fe–Fe pairs at 3.41 Å and 1/4 at 4.30 Å", "energy_meV_per_magnetic_atom": 20}, {"order": "spins opposed in half of the Fe–Fe pairs at 3.41 Å and none at 4.30 Å", "energy_meV_per_magnetic_atom": 56}, {"order": "spins opposed in none of the Fe–Fe pairs at 3.41 Å and half at 4.30 Å", "energy_meV_per_magnetic_atom": 60}, {"order": "spins opposed in all of the Fe–Fe pairs at 3.41 Å and all at 4.30 Å", "energy_meV_per_magnetic_atom": 123}]}, "ground_state": {"method": "r²SCAN+U", "program": "dft", "energy_above_hull_meV_per_atom": 118}, "notes_on_the_results": {"notes": ["A second start reached a lower form with another magnetic state, so the kind of order isn't decided.", "By their coarse meshes of k-points, the list's energies can be several meV off.", "Started from a learned potential's guess instead, DFT relaxes the crystal into another form, with space group Fddd and 11.07 Å³ per atom, which is 65 meV per atom lower, and which the energy above the hull doesn't count. That form is antiferromagnetic, with moments of up to 3.97 μB within atomic spheres.", "The magnetic order is undecided, since the lowest states are too close to rank with confidence. One of them has opposed spins and no net moment, and the values are for another.", "This is the lowest state found from 12 collinear starts. The list's distances and energies, per Fe, are from rougher runs with fewer k-points, on the structure relaxed from parallel spins. With the two compared states relaxed and with the full k-points, the best other state lies within 0.1 meV per Fe of it. The gap depends on the order: in r²SCAN+U and on the same k-points, another state, with opposed spins and no net moment, has a gap of 0.45 eV. The list leaves out further states, from +62 up.", "The best other state, which lay at +20 meV per Fe in the rougher runs, has relaxed into a structure that differs from the ground state's by a strain of up to 1.9% and shifts of up to 0.12 Å. A start with parallel spins that is relaxed from there reaches no clearly lower form.", "The electrons with a U may settle in several states, and this is the lowest that a search found in this cell.", "It is a half-metal, with its gap in the minority spin.", "The crystal comes out as a metal with its U, which suits insulators: a U favours moments, and an order of charges or orbitals that would open a gap can be missed."]}}